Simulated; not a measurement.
{"formula": "Nb2CTeS", "space_group": "P3m1", "property": "phonon-limited electrical resistivity", "method": {"name": "Harmonic phonons and their coupling to the electrons by linear response in PBEsol, with spin–orbit coupling, and then the Boltzmann equation, whose result our own script scales to the converged plasma energy", "program": "dft", "known_error": "In our tests on 16 heavy metals it gave 0.6 to 1.3 times the measured resistivities, and typically 0.85 times."}, "notes": ["Te and S are ordered here on sites with like surroundings, over which a real sample may mix them at random. The resistivity is the ordered model's. Scattering by disorder is left out, and can far outweigh the phonons', so the disordered alloy's may be many times higher.", "The mesh of phonons stands for a supercell 15 Å wide. The electrons' smearing of 0.4 eV, with which the phonons were calculated, can hide a weak charge-density wave. For the sums over the Fermi surface, the phonons and their coupling were interpolated onto a much denser mesh.", "The resistivity that is given without an axis is the inverse of the conductivity's mean over directions, the mean free path is a mean too, and the plasma energy a root mean square.", "In our tests on 19 superconductors, which were without spin–orbit coupling, λ in PBEsol missed the value inferred from experiment by a factor of 1.4 on average.", "It's in PBEsol since we don't run r²SCAN's linear response with spin–orbit coupling."], "caution": "Some of these results are doubtful; see the notes after them.", "structure": {"cell": {"a": 3.339, "c": 9.181}, "sites": [["Nb", "1a", 0, 0, 0], ["Nb", "1b", "1/3", "2/3", 0.2499], ["C", "1c", "2/3", "1/3", 0.1303], ["Te", "1a", 0, 0, 0.4785], ["S", "1b", "1/3", "2/3", 0.8269]], "relaxed_in": "r²SCAN+rVV10", "starting_structure": "a calculated one from the Open Quantum Materials Database"}, "values": {"resistivity_300K_microohm_cm": 100, "resistivity_by_axis_300K_microohm_cm": {"a": 74, "c": 380}, "resistivity_rise_300K_percent_per_K": 0.38, "resistivity_77K_microohm_cm": 13, "resistivity_of_8nm_wire_along_best_of_three_axes_300K_microohm_cm": 130, "current_weighted_mean_free_path_300K_nm": 7.9, "drude_lifetime_300K_fs": 21, "electronic_thermal_conductivity_by_wiedemann_franz_300K_W_per_m_K": 7.2, "plasma_energy_eV": 1.5, "plasma_energy_by_axis_eV": {"a": 1.8, "c": 0.8}, "root_mean_square_fermi_speed_1e6_m_per_s": 0.31, "states_of_both_spins_at_fermi_level_per_eV_per_atom": 0.16, "electron_phonon_coupling_lambda": 0.21, "transport_electron_phonon_coupling": 0.22, "phonon_energy_below_which_half_of_the_transport_coupling_lies_meV": 20, "phonon_energy_below_which_half_of_the_resistivity_at_77K_lies_meV": 19}, "ground_state": {"method": "r²SCAN+rVV10", "program": "dft", "energy_above_hull_meV_per_atom": 5, "magnetic_order": "none"}, "notes_on_the_results": {"notes": ["The ground state is a semimetal, whose bands overlap by under 0.5 eV, so the values depend strongly on where the functional puts the bands' edges. Two such crystals that we compared with measurements got only about a third of their measured resistivities.", "The values aren't for the structure given, but for the one to which it relaxes again in PBEsol without dispersion forces or spin–orbit coupling, where its volume is 3.0% smaller.", "The density of states is averaged over much less than 0.1 eV, and a mean over that range differs from it.", "In μΩ cm, the resistivity is 1207 times the transport coupling, λ_tr, over the square of the plasma energy in eV, times 0.92 for how fully 300 K excites the phonons, and times 0.95 for the rest: the current favours the states that scatter least, and the bands change within kT of the Fermi level. The rise with temperature and the value at 77 K are by Ziman's formula, which at 77 K lay 10 to 80% above the full Boltzmann equation in our tests.", "The wire is a square one along a, the best of three directions at right angles, whose walls scatter every electron diffusely. Wires in other directions may differ: in our two tests on cubic metals, they gave up to 7% more in NiAl, and about twice as much in ReO₃.", "The mean free path isn't scaled to the converged plasma energy, and its convergence with the mesh for the Fermi surface wasn't checked. With an eighth of the points on the mesh for the Fermi surface, the resistivity comes out within 1%, and the wire's differs by under 1%. The full mesh's density of states is within 3% of the converged one. The phonons' own mesh wasn't refined. At q = (0, 0, 0.5) and q = (0.5, 0, 0.5) in the reciprocal axes of the cell that is given, where a distortion would double the primitive cell, the phonons are merely interpolated, so an instability there could be missed."]}, "run_times": {"this_property": ["PBEsol single point (5 atoms, 144 k-points): 5 s on 4 vCPUs (Intel Xeon).", "PBEsol relaxation, 2 runs (5 atoms): 15 s (484 k-points, 7 steps) and 24 s (1,125 k-points, 5 steps) on 4 vCPUs (Intel Xeon).", "PBEsol+SOC DFPT electron–phonon coupling with its ground state, Boltzmann resistivity and Eliashberg equations (5 atoms, 288 k-points, 36-point q-mesh, 7,776-point fine k- and q-mesh): 91 min on 60 vCPUs (Intel Xeon).", "Together these used 91 vCPU-hours."]}}